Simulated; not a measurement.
{"formula": "AgAl3As2Te2", "space_group": "P-4m2", "property": "point defect", "of": {"defect": "Ni on Al's site", "site": ["Al", "1d", 0, 0, 0.5]}, "method": {"name": "DD-RSH-CAM supercell at one k-point, with the atoms held where r²SCAN+rVV10 left them after a search in PBEsol, and corrected for its size", "program": "VASP 6.6.1, with our DFT code for the band gap and the permittivities, and pydefect 0.10.1 for the correction", "known_error": "Only four levels of V to Ni in semiconductors were checked, which were 0.5 eV from measured ones on average and up to 1.2."}, "notes": ["Where Ni has a partly filled d or f shell, its levels are less sure, since its structures and spins come from semilocal functionals, and a hybrid too can misplace such a shell.", "Only the nearest neighbours are listed, so longer bonds may be left out.", "The remaining notes are on the crystal's structure and ground state.", "r²SCAN+rVV10 puts Cu's and Ag's filled d levels too high, so such a compound's gap is typically 0.6 to 1.1 eV too narrow, and can close."], "caution": "Some of these results are doubtful; see the notes after them.", "values": {"host_band_gap_eV": 1.73, "stable_charges": [0, -1], "further_charges_may_be_stable": true, "transition_levels": [{"charges": "0/-1", "above_valence_band_eV": null, "below_conduction_band_eV": null}]}, "structure": {"cell": {"a": 4.123, "c": 12.369}, "sites": [["Ag", "1a", 0, 0, 0], ["Al", "1d", 0, 0, 0.5], ["Al", "2f", 0.5, 0.5, 0.2775], ["As", "2g", 0, 0.5, 0.3886], ["Te", "2g", 0, 0.5, 0.8522]], "relaxed_in": "r²SCAN+rVV10", "starting_structure": "a calculated one, made by putting other elements into a structure from the Materials Project or the Crystallography Open Database and relaxing it with the learned potential PET-OMat"}, "ground_state": {"method": "r²SCAN+rVV10", "program": "our DFT code", "energy_above_hull_meV_per_atom": 32, "magnetic_order": "none"}, "notes_on_the_results": {"notes": ["Charges from +1 to −3 were calculated, in a supercell of 64 atoms whose images lie 11.7 Å apart. There, at one mean-value k-point, away from Γ, VASP relaxed 23 defect structures with PBEsol, and then, with r²SCAN+rVV10, the best at each charge that the defect held. A relaxation stops, often at its first step in the second functional, once it is predicted to gain under 4 meV more in the first or 8 meV in the second, and that gain is counted. One that runs out of steps may have up to 50 meV left. The size correction (after Kumagai and Oba) uses a static permittivity of 9.8. Of two sites it is on the one that is lowest at a charge of −1, by 0.05 eV in PBEsol. Its other charges were started only there, and on another site its levels may differ.", "VASP then ran DD-RSH-CAM on four of the defect's structures and on the perfect cell, with the atoms held. Those are the states that were stable in r²SCAN or might become so, with any other spin that lay lowest in PBEsol but that neither of the two could hold, and the hybrid hasn't tested any other charge. The valence-band top is the perfect cell's highest level, moved by r²SCAN's step from its k-point to the true top, and the gap of 1.7 eV is DD-RSH-CAM's by our DFT code. These values leave out spin–orbit coupling, which narrows the ground state's gap by 0.03 eV. DD-RSH-CAM's share of exact exchange falls from 100% at short range to 12% at long range, which is the inverse of the crystal's electronic permittivity, and is half way between at 0.4 Å.", "As the Fermi level rises through the gap, the defect's charge goes from 0 to −1. (0/−1) isn't settled: at a charge of 0, a further hole may well be held like the one before it, but this method can't show by how much. It isn't known whether the defect can turn positive.", "Counting from the valence-band top, the study from r²SCAN+rVV10's energies, in HSE06's gap of 1.5 eV, has (0/−1) not settled; (−1/−2) at 1.15 eV. That puts (−1/−2) 0.38 eV below HSE06's conduction-band bottom.", "At a charge of −1, with two unpaired electrons and 96% of the atoms' spin on one Ni, it has 4 As at 2.36 to 2.40 Å, where Al had 4 As at 2.48 Å.", "In DD-RSH-CAM some of the charge is in a band at a charge of 0, so that state is left out.", "At a charge of −1, DD-RSH-CAM leaves a force of 1.1 eV/Å, net of any in the perfect cell, on an atom, so that state might gain up to some tenths of an eV by relaxing.", "These further numbers aren't settled. A state at a charge of 0 isn't counted, since some of the charge is in a band. If it is counted, then by DD-RSH-CAM's own states, at 0, −1, −2 and −3, (0/−1) lies 0.09 eV above the valence-band top. The energy of so spread a hole depends on the cell. At its one k-point, the perfect crystal's highest filled level lies 0.02 eV below the valence-band top, and the hole gains up to 0.19 eV by exchange with itself."]}, "run_times": {"this_property": ["Our DFT code, r²SCAN DFPT permittivity and Born charges with their ground state (8 atoms, 128 k-points, 432-point k-mesh for the density and further k-points of its own for the field's response): 34 s on 16 vCPUs (AMD EPYC).", "Our DFT code, RPA@r²SCAN dielectric matrix at one q-point with its ground state (8 atoms, 4 k-points, 877 empty bands, 150 eV screening cutoff): 12 s on 16 vCPUs (AMD EPYC).", "Our DFT code, DD-RSH-CAM single point (8 atoms, 147 k-points): 93 s on 16 vCPUs (AMD EPYC).", "Our DFT code, DD-RSH-CAM's screened stand-in single point with band energies (8 atoms, 147 k-points, bands at 3 k-points): 1.9 min on 16 vCPUs (AMD EPYC).", "Our DFT code, r²SCAN single point, 2 runs (8 atoms): 10 s (50 k-points) and 10 s (243 k-points) on 4 vCPUs.", "Our DFT code, r²SCAN single point with band energies, 2 runs (8 atoms, 50 k-points): 9 s (bands at 10 k-points) and 12 s (bands at 42 k-points) on 4 vCPUs (AMD EPYC).", "Our DFT code, HSE06 single point with band energies (8 atoms, 147 k-points, bands at 3 k-points): 1.8 min on 16 vCPUs (AMD EPYC).", "Our DFT code, r²SCAN single point with band energies (8 atoms, 147 k-points, bands at 4 k-points): 8 s on 4 vCPUs (AMD EPYC).", "Our DFT code, r²SCAN DFPT Γ-point phonons, permittivity and Born charges with their ground state (8 atoms, 128 k-points, 432-point k-mesh for the density and further k-points of its own for the field's response): 54 s on 16 vCPUs (AMD EPYC).", "pydefect, finite-size charge corrections, 26 runs: 2 to 3 s each on 4 vCPUs (AMD EPYC), summing to 57 s.", "Its runs, timed or not, include those on the perfect crystal, and the semilocal search for the defect's structures."]}}